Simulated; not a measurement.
{"formula": "Ti12ZnGa3", "space_group": "P4/mmm", "property": "electric field gradients and quadrupole couplings", "method": {"name": "r²SCAN", "program": "dft", "known_error": "In our tests on 74 crystals, none a known magnet or with a U, 83 quadrupole couplings lay typically 10% from the measured ones, but small ones can be far off, and in four salts with nearly degenerate d orbitals Fe's Mössbauer splittings were mostly 1.6 to 3 times too large."}, "notes": ["The gradients are for atoms at rest. Vzz is the tensor's principal value of largest size. A coupling is the size of eQVzz/h, for the isotope's tabulated quadrupole moment Q (Stone, IAEA, INDC(NDS)-0833, 2021). A site's number counts its element's sites in the structure's order.", "The gradients are those of the magnetic state, whose order, uneven filling of the orbitals or slight distortion can give a site a gradient or an asymmetry that the structure's symmetry forbids. Where it makes a site's atoms differ, the largest is given. An NQR line leaves out the hyperfine field of that order, which would split it."], "caution": "Some of these results are doubtful; see the notes after them.", "values": {"sites": {"Ti1": {"Vzz_1e21_V_per_m2": -1.1, "asymmetry": 0.0, "isotope": "49Ti", "quadrupole_coupling_size_MHz": 6.54, "highest_NQR_line_MHz": 1.4}, "Ti2": {"Vzz_1e21_V_per_m2": -2.97, "asymmetry": 0.0, "isotope": "49Ti", "quadrupole_coupling_size_MHz": 17.8, "highest_NQR_line_MHz": 3.81}, "Ti3": {"Vzz_1e21_V_per_m2": -2.79, "asymmetry": 0.0, "isotope": "49Ti", "quadrupole_coupling_size_MHz": 16.6, "highest_NQR_line_MHz": 3.56}, "Ti4": {"Vzz_1e21_V_per_m2": -1.91, "asymmetry": 0.38, "isotope": "49Ti", "quadrupole_coupling_size_MHz": 11.4, "highest_NQR_line_MHz": 2.41}, "Ti5": {"Vzz_1e21_V_per_m2": -2.89, "asymmetry": 0.23, "isotope": "49Ti", "quadrupole_coupling_size_MHz": 17.2, "highest_NQR_line_MHz": 3.67}, "Zn": {"Vzz_1e21_V_per_m2": -0.16, "asymmetry": 0.0, "isotope": "67Zn", "quadrupole_coupling_size_MHz": 0.476, "highest_NQR_line_MHz": 0.143}, "Ga1": {"Vzz_1e21_V_per_m2": -0.51, "asymmetry": 0.0, "Vzz_axis": "along c", "isotope": "69Ga", "quadrupole_coupling_size_MHz": 2.1, "highest_NQR_line_MHz": 1.05}, "Ga2": {"Vzz_1e21_V_per_m2": -0.48, "asymmetry": 0.0, "Vzz_axis": "along c", "isotope": "69Ga", "quadrupole_coupling_size_MHz": 1.98, "highest_NQR_line_MHz": 0.991}}}, "structure": {"cell": {"a": 4.027, "c": 15.956}, "sites": [["Ti", "1a", 0, 0, 0], ["Ti", "1b", 0, 0, 0.5], ["Ti", "2g", 0, 0, 0.2494], ["Ti", "4i", 0, 0.5, 0.1252], ["Ti", "4i", 0, 0.5, 0.375], ["Zn", "1c", 0.5, 0.5, 0], ["Ga", "1d", 0.5, 0.5, 0.5], ["Ga", "2h", 0.5, 0.5, 0.2493]], "relaxed_in": "r²SCAN", "starting_structure": "a calculated one from the Alexandria database"}, "ground_state": {"method": "r²SCAN", "program": "dft", "energy_above_hull_meV_per_atom": 10, "magnetic_order": "antiferromagnetic"}, "notes_on_the_results": {"notes": ["By Löwdin's projections, Ga1's p orbital along the axis of Vzz holds 0.97 electrons, and the two across it 0.96 each on average; Ga2's p orbital along the axis of Vzz holds 1.00 electrons, and the two across it 0.97 each on average. These counts move charge from anions to cations, so they compare only between sites with like neighbours, and to about 0.03 electron. In our tests an imbalance of under 0.2 electron followed the gradient poorly.", "At Ti1, Ti2, Ti3, Ti4, Ti5 and Zn, a coarser mesh of k-points may change the gradient by up to a quarter, or by 0.04 × 10²¹ V/m² where it is small.", "The remaining notes are on the crystal's structure and ground state.", "DFT often gives a metal weak moments that the real one lacks, so this one's may not be real."]}, "run_times": {"this_property": ["r²SCAN single point with electric field gradients, 2 runs (16 atoms, spin-polarised): 80 s (324 k-points) and 2.9 min (726 k-points) on 16 vCPUs (AMD EPYC).", "r²SCAN single point (16 atoms, 864 k-points, spin-polarised): 3.5 min on 16 vCPUs (AMD EPYC).", "Together these used 2.0 vCPU-hours."]}}